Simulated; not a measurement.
{"formula": "Ca3CoIrO6", "space_group": "R-3c", "property": "surface energy and band edges", "of": {"face": "(0 1 -1 2)", "terminations": ["O, with Ca at 1.18 Å beneath it as cut", "O, with CaCo at 1.10 Å beneath it as cut"]}, "method": {"name": "r²SCAN on a slab, with HSE06 for the band edges that are marked so", "program": "dft", "known_error": "Magnets with a gap are untested, and on ten faces of other crystals ionisation energies were on average 0.8 eV too low in r²SCAN and 0.4 eV off in HSE06, and up to 1.7 and 1.1 too low."}, "notes": ["The slab was started in the crystal's magnetic order, and no other was tried at the face.", "The moments are sizes, for each element's outermost atoms, however deep those lie. Each is within a sphere whose radius is about 0.4 of its atom's shortest bond, so a change in that bond at the face changes the value by that alone.", "The cut isn't flat, but goes round some atoms.", "The cut breaks 20.5 Ca–O (2.33 to 2.64 Å), 6.8 Co–O (2.06 to 2.17 Å) and 3.4 Ir–O (2.00 Å) bonds per nm², for the two new faces together.", "The slab's two sides differ, so its energy and stress are their means, and any pair of numbers is in the order of the terminations.", "The slab's atoms weren't shaken in DFT, so any distortion that orders the orbitals at the face may have been missed. In our tests with a U on six faces whose ions have a choice of orbitals, shaking lowered two surface energies, by 12 and 23%.", "The slab is bare and stoichiometric. A learned potential (PET-OMat) chose its cut and starting positions, from which r²SCAN relaxed it, with its middle held. A reconstruction may have been missed.", "The values leave out spin–orbit coupling.", "The remaining notes are on the crystal's structure and ground state.", "The magnetic orders were compared without spin–orbit coupling, which is strong on Ir, and can change which is lowest.", "r²SCAN can choose the wrong magnetic order, or give one to a crystal that really has none."], "caution": "Some of these results are doubtful; see the notes after them.", "structure": {"cell": {"a": 9.173, "c": 10.808}, "sites": [["Ca", "18e", 0.3649, 0, 0.25], ["Co", "6a", 0, 0, 0.25], ["Ir", "6b", 0, 0, 0], ["O", "36f", 0.0231, 0.1813, 0.3839]], "relaxed_in": "r²SCAN", "starting_structure": "a calculated one from the Materials Cloud three-dimensional crystals database, as copied in the data set Massive Atomic Diversity", "slab": {"atoms": 132, "thickness_A": 26.9, "surface_cell": {"a": 6.37, "b": 9.21, "gamma": 90.0}}}, "values": {"mean_surface_energy_J_per_m2": 1.16, "ionisation_energy_eV": [4.62, 4.31], "electron_affinity_eV": [4.25, 3.94], "ionisation_energy_hse06_eV": [5.66, 5.22], "electron_affinity_hse06_eV": [4.02, 3.58], "mean_tensile_surface_stress_averaged_over_directions_N_per_m": 1.2, "outer_atoms_move_out_from_slab_middle_A": [{"O": -0.13}, {"O": -0.33}], "moment_within_spheres_of_topmost_atoms_μB": [{"Ir": 0.4, "Co": 2.57}, {"Ir": 0.24, "Co": 2.47}], "their_moment_within_spheres_in_the_crystal_μB": [{"Ir": 0.4, "Co": 2.63}, {"Ir": 0.4, "Co": 2.63}]}, "ground_state": {"method": "r²SCAN", "program": "dft", "energy_above_hull_meV_per_atom": 64, "magnetic_order": "antiferromagnetic"}, "notes_on_the_results": {"notes": ["In r²SCAN+U (U = 2.3 eV on Co) the crystal has a gap of 0.49 eV. Here it's relaxed and cut without the U, which our slabs keep only for closed shells, or for magnets with a clear gap. The slab's d or f electrons may still have settled in other orbitals than the crystal's, which isn't checked directly.", "The remaining notes are on the crystal's structure and ground state.", "In its magnetic order, a distortion strains the crystal by up to 0.6% and shifts atoms by up to 0.07 Å, which is averaged out in the structure that is given.", "The ground state's band edges weren't searched for again with spin–orbit coupling, so its gap with that may be too wide.", "Without a U, the gap in r²SCAN of a compound with moments on an open d shell can be several times too narrow."]}, "run_times": {"this_property": ["The learned potential PET-OMat, first guess at the structure, which DFT may not use (44 atoms): 17 s on 4 vCPUs (Intel Xeon).", "The learned potential PET-OMat, screening and relaxations of candidate slabs, 4 runs: from 91 s (at most 96 atoms, 1 face) to 9.8 min (at most 200 atoms, 4 faces) on 16 vCPUs, summing to 21 min.", "r²SCAN relaxation in a fixed cell, 6 runs (spin-polarised, cell with vacuum): from 4.5 min (88 atoms, 12 k-points, 6 steps) to 39 min (132 atoms, 9 k-points, 10 steps) on 16 vCPUs (Intel Xeon), summing to 2.0 h.", "r²SCAN single point, 14 runs (spin-polarised): from 43 s (44 atoms, 80 k-points) to 29 min (132 atoms, 20 k-points, cell with vacuum) on 16 vCPUs (Intel Xeon), summing to 2.3 h.", "r²SCAN single point with band energies, 5 runs (spin-polarised): from 26 s (44 atoms, 16 k-points, bands at 1 k-point) to 23 min (132 atoms, 20 k-points, bands at 17 k-points, cell with vacuum) on 16 vCPUs (Intel Xeon), summing to 58 min.", "HSE06 single point with band energies (44 atoms, 16 k-points, bands at 3 k-points, spin-polarised): 2.3 min on 32 vCPUs (Intel Xeon).", "HSE06 single point, 3 runs (88 atoms, spin-polarised, cell with vacuum): from 23 min (4 k-points) to 39 min (6 k-points) on 16 vCPUs (Intel Xeon), summing to 85 min.", "Together these used 115 vCPU-hours.", "These runs were for 3 cuts of its faces together."]}}